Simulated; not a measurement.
{"formula": "Sr3Pt3Ga8", "space_group": "C2/m", "property": "relaxed structure and formation energy", "method": {"name": "r²SCAN", "program": "our DFT code", "known_error": "On alloys and other crystals with few anions or none in our tests, it missed measured formation enthalpies by 0.05 eV per atom and volumes by 1.5% on average. Its competing phases and elements may have used any of our builds. Put on one zero, their energies agreed within 0.13 meV per atom in nine of ten, but about one magnetic run in fifty ended in another state."}, "notes": ["A learned potential took the relaxation's first steps, and DFT finished it. No distortion of lower symmetry was looked for, except any that an order of spins or orbitals brings, so the crystal may be unstable against one.", "The values with spin–orbit coupling rest on a further run, with no atom moved. All the others leave it out. In our tests on six compounds, our DFT code and VASP differed by 0.01 eV per atom on average in the coupling's effect on the formation energy.", "The hull is built from a list of measured and predicted phases of these elements, in the same method. Most of those were relaxed by a learned potential and then loosely by DFT, which in a few left the potential's cell as it was.", "In our tests the cohesive energies of 22 transition metals missed by 0.4 eV per atom on average, and a compound carries its elements' errors in proportion.", "The states at the Fermi level are averaged over about 0.1 eV.", "A label such as Sr1 counts that element's sites, in the structure's order.", "The formation energy is relative to fcc Sr (ferromagnetic in r²SCAN, unlike the real metal; the moments lower that metal by about 8 meV per Sr atom), fcc Pt and α-Ga.", "Our list of phases has no other structure of this formula, so none was compared."], "structure": {"cell": {"a": 16.089, "b": 4.477, "c": 9.126, "beta": 123.04}, "sites": [["Sr", "2a", 0, 0, 0], ["Sr", "4i", 0.2899, 0, 0.3031], ["Pt", "2c", 0, 0, 0.5], ["Pt", "4i", 0.3459, 0, -0.0009], ["Ga", "4i", 0.1335, 0, 0.4205], ["Ga", "4i", 0.1499, 0, 0.861], ["Ga", "4i", 0.3466, 0, 0.7172], ["Ga", "4i", 0.493, 0, 0.3204]], "relaxed_in": "r²SCAN", "before_relaxation": {"source": "a calculated one from the Alexandria database", "space_group": "C2/m", "cell": {"a": 16.229, "b": 4.562, "c": 9.139, "beta": 123.06}, "sites": [["Sr", "2a", 0, 0, 0], ["Sr", "4i", 0.2894, 0, 0.3017], ["Pt", "2c", 0, 0, 0.5], ["Pt", "4i", 0.3462, 0, 0.0005], ["Ga", "4i", 0.1332, 0, 0.4208], ["Ga", "4i", 0.1499, 0, 0.8597], ["Ga", "4i", 0.3464, 0, 0.7174], ["Ga", "4i", 0.4938, 0, 0.3222]]}}, "values": {"formation_energy_eV_per_atom": -0.697, "energy_above_hull_meV_per_atom": 86, "cohesive_energy_eV_per_atom": 3.92, "band_gap_eV": 0.0, "states_at_fermi_level_per_eV_per_atom": 0.3, "unenhanced_sommerfeld_coefficient_mJ_per_K2_per_mol_of_atoms": 0.72, "density_g_per_cm3": 8.47, "volume_Å3_per_atom": 19.68, "magnetic_order": "none", "formation_energy_with_spin_orbit_eV_per_atom": -0.685, "band_gap_with_spin_orbit_eV": 0.0, "states_at_fermi_level_with_spin_orbit_per_eV_per_atom": 0.31, "dimensions_of_bonding": 3, "is_polar": false, "nearest_neighbours_Å": {"Pt–Ga": 2.56, "Sr–Ga": 3.07}, "neighbours": {"Sr1": "12 Ga (8 at 3.22 to 3.29 and 4 at 3.73 Å) and 4 Pt at 3.34 Å", "Sr2": "11 Ga at 3.07 to 3.38 Å and 3 Pt (2 at 3.29 and 1 at 3.35 Å)", "Pt1": "8 Ga (2 at 2.61, 4 at 2.74 and 2 at 2.83 Å) [distorted cube]", "Pt2": "5 Ga (2 at 2.56, 2 at 2.58 and 1 at 2.68 Å) and 5 Sr (2 at 3.29, 2 at 3.34 and 1 at 3.35 Å)", "Ga1": "1 Pt at 2.61 Å, 5 Ga (2 at 2.67, 2 at 2.95 and 1 at 2.99 Å) and 4 Sr (2 at 3.08, 1 at 3.22 and 1 at 3.23 Å)", "Ga2": "4 Pt (2 at 2.56, 1 at 2.68 and 1 at 2.83 Å), 2 Ga at 2.98 Å and 4 Sr (2 at 3.13, 1 at 3.28 and 1 at 3.38 Å)", "Ga3": "1 Pt at 2.58 Å, 4 Ga (2 at 2.67, 1 at 2.78 and 1 at 2.99 Å) and 5 Sr (2 at 3.07, 2 at 3.29 and 1 at 3.37 Å)", "Ga4": "3 Pt (1 at 2.58 and 2 at 2.74 Å), 6 Ga at 2.78 to 3.16 Å and 4 Sr (1 at 3.18, 1 at 3.30 and 2 at 3.73 Å)"}, "shortest_distances_of_other_pairs_Å": {"Pt–Pt": 3.82, "Sr–Sr": 3.92}, "lowest_mixture_of_other_formulas": [{"formula": "SrPtGa3", "space_group": "Cmcm", "share_of_atoms": 0.714, "formation_energy_eV_per_atom": -0.761, "structure_is_by_analogy": true}, {"formula": "SrPtGa2", "space_group": "Cmcm", "share_of_atoms": 0.286, "formation_energy_eV_per_atom": -0.835, "structure_is_by_analogy": true}], "energy_above_that_mixture_meV_per_atom": 86}, "notes_on_the_results": {"notes": ["No moments survive from a start with parallel spins."]}, "run_times": {"relaxation_and_ground_state": ["The learned potential PET-MAD, first guess at the structure, which DFT may not use (14 atoms): 13 s on 4 vCPUs (Intel Xeon).", "Our DFT code, r²SCAN single point, 2 runs (14 atoms): 12 s (40 k-points, spin-polarised) and 14 s (135 k-points, light settings) on 4 vCPUs (AMD EPYC).", "Our DFT code, r²SCAN single point, 2 runs (14 atoms): 11 s (324 k-points) and 13 s (135 k-points, spin-polarised, light settings) on 16 vCPUs.", "Our DFT code, r²SCAN relaxation (14 atoms, 135 k-points, 5 steps): 10 s on 16 vCPUs (AMD EPYC).", "Our DFT code, r²SCAN single point with band energies (14 atoms, 189 k-points, bands at 214 k-points): 30 s on 16 vCPUs (AMD EPYC).", "Our DFT code, r²SCAN single point with density of states (14 atoms, 108 k-points, 864-point k-mesh for the density of states): 26 s on 16 vCPUs (Intel Xeon).", "Our DFT code, r²SCAN+SOC single point with density of states (14 atoms, 108 k-points, 864-point k-mesh for the density of states): 89 s on 16 vCPUs (AMD EPYC).", "Together these used 50 vCPU-minutes."]}}